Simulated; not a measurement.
{"film": "amorphous In–Zn oxide (In:Zn = 1:3)", "defect": "an oxygen vacancy", "method": "Plane-wave PAW DFT in VASP 6.6.1, with the potentials In_d, Ga_d_GW, Zn, O and H, at 450 eV, in a periodic amorphous cell of about 72 metal atoms, made self-consistent at the one k-point (¼, ¼, ¼). Each run begins with a rough one in PBEsol, which in a charged cell gives a BRMIX warning, as it starts from neutral atoms. Every run is a single point at a structure that r²SCAN relaxed in our DFT code, in a cell that a learned potential had quenched. A defect's structure is a minimum from a search about one site. It needn't be the lowest there, nor its charge the stable one. The cell has one defect for about 100 O, and a uniform background cancels any charge. Its O are matched to the perfect film's by the least movement, which also names any vacant site, and a distance from the defect is from the nearest of that site and its H. The O K edge is the absorption of X-rays by one O's 1s electron, in the dipole approximation, as the mean of three polarisations. The cell is made self-consistent, without spin, with a whole 1s electron or half of one taken from that O and from the cell, in the meta-GGA r²SCAN or LAK. With that density held, the empty levels are found at four special k-points. A line's energy is its level, plus the cost in total energy of the whole hole in the same functional, plus one constant for each method, which puts crystalline ZnO's highest peak at 537.6 eV, the median of seven published spectra, which span 1.1 eV. Lines are Gaussians, 1 eV wide at half height, and there are no vibrations or excitations of a second electron. Everything is for 528 to 548 eV. The edge is where the cross-section first reaches 0.25 Mb, the mean energy is weighted by it, and a peak is a maximum that stands out by 3% of the highest. An initial-state shift is the depth of r²SCAN's 1s level with no hole, less the mean in the perfect cell. For that, the levels of the half of the atoms that lie furthest from the defect are aligned with the perfect cell's. The O is the hydroxyl's, or at a vacancy the one within 4 Å whose level the vacancy changes most, up or down. It's compared with the O at the same site of the perfect film. A film's spectrum would be the mean over all its O. The initial-state shifts aren't corrected for the charged defect's periodic images or background. In, Ga and Zn count as bonded to O within 2.65, 2.35 and 2.5 Å, and to H within 2.45, 2.2 and 2.25, and H to O within 1.3.", "film's_making": "The film is modelled by 7 cubic, periodic and stoichiometric cells of 153 atoms, with no surface and no hydrogen of their own. A learned potential cooled each from a melt, at 30 K/ps from 1,900 to 700 K, at no pressure. Most compositions were cooled more slowly, but those like this one then tend to crystallise. 3 more of this film's cells were dropped for beginning to crystallise. r²SCAN relaxed the cells to zero pressure, though a cube keeps a shear stress of about 1 GPa, and aged them: it put a vacancy (neutral, and +2) or a proton at each O, or a hydride beside each metal atom, relaxed, undid that and relaxed again, and kept any form that was over 0.04 eV lower with no O–O or metal–metal bond. A wider search can still find lower ones. A sputtered or ALD film isn't made so, and its structure may differ.", "known_errors": "At three sites in r²SCAN with a whole hole, a 3×3×3 mesh in place of the four k-points changed the cross-section by 1% on average, and moved the edge and peaks by at most 0.1 eV, though a faint peak can come or go. No larger cell was tried, and no second code has repeated a spectrum.", "lab_check": "Six measured peaks of crystalline β-Ga₂O₃, In₂O₃ and Mg(OH)₂ were compared with our nearest ones. On the scale that we had fixed beforehand, from the highest peaks of ZnO and MgO, r²SCAN's with a whole hole were 1.0 eV off on average, or 30% of the peaks' spacing, which misses our bar of 15%. That matched different peaks of MgO, so after seeing the spectra we set the scale here on ZnO alone. On it the miss is 0.5 eV (15%) with a whole hole in either functional, which is no fresh test. Half a hole does as well on the oxides, but gives no separate first peak in the hydroxide. The heights weren't checked, and we found no measured spectrum of a film like these or of a defect.", "series": "O K edges: oxygen vacancies in amorphous In–Zn oxide (In:Zn = 1:3)", "cell": {"name": "cell 3, site 134", "atoms_with_no_defect": "In18 Zn54 O81", "side_Å": 12.39, "film's_density_g/cm³": 6.03}, "charge": "+2", "metals_about_the_vacant_site_in_the_perfect_film": "InZn3", "atoms_within_4_Å_of_the_defect_or_described_below,_by_their_numbers_in_this_cell,_xyz_in_Å": "the vacant site: 0.00 0.00 0.00; Zn 48: 0.29 1.26 -1.16; O 80: -1.38 1.05 -0.11; In 12: -0.95 0.17 1.73; O 104: 1.07 -0.20 -2.23; O 147: 1.18 -0.14 2.28; Zn 50: 2.27 -0.86 0.94; O 82: 1.34 2.26 0.24; O 143: -0.88 -2.04 1.45; O 151: 1.79 -2.32 -0.45; Zn 51: 0.72 -2.21 -2.08; Zn 42: 1.55 1.84 2.10; Zn 45: -2.12 -2.59 -0.04; Zn 57: 0.74 -3.08 1.10; O 136: 3.41 0.18 -0.28; O 115: -1.06 -2.81 -1.71; O 105: -0.23 1.81 2.95; Zn 68: -2.30 2.68 -0.70; O 97: 0.18 3.08 -2.05; Zn 41: 3.05 -0.25 -2.19; Zn 20: 3.10 2.31 -0.49; O 120: -2.73 0.05 2.81; O 98: -3.68 -1.44 -0.17", "about_this_form": ["The perfect film here is a lower form of the cell, to which the search for this defect led."], "O": "atom 105", "is": "the most changed O within 4 Å", "neighbours_(and_how_many_O_each_metal_has)": "Zn at 1.98 Å (4 O), In at 2.06 Å (5 O), Zn at 2.07 Å (4 O), In at 2.17 Å (5 O)", "from_the_defect_Å": 3.47, "in_the_perfect_film": "Zn at 1.98 Å (4 O), Zn at 2.09 Å (4 O), In at 2.13 Å (5 O), In at 2.14 Å (5 O)", "moved_from_there_Å": 0.29, "initial-state_shift_in_r²SCAN_eV": -0.51, "of_which_the_change_from_the_perfect_film_eV": -0.42, "absorption_in_the_perfect_film": {"cross-section_in_Mb_at_every_0.5_eV_from_528_eV": {"r²SCAN, whole hole": "0.00 0.00 0.00 0.00 0.00 0.02 0.06 0.18 0.38 0.58 0.73 0.73 0.70 0.80 0.91 0.84 0.73 0.75 0.88 0.99 0.90 0.76 0.66 0.61 0.55 0.50 0.46 0.37 0.33 0.34 0.37 0.37 0.36 0.35 0.35 0.35 0.35 0.35 0.37 0.40 0.39", "r²SCAN, half a hole": "0.00 0.00 0.00 0.00 0.02 0.05 0.13 0.25 0.40 0.59 0.70 0.70 0.70 0.77 0.89 0.91 0.88 0.92 1.12 1.15 1.00 0.91 0.88 0.81 0.74 0.70 0.57 0.45 0.43 0.46 0.47 0.45 0.42 0.41 0.42 0.40 0.39 0.41 0.44 0.44 0.44", "LAK, whole hole": "0.00 0.00 0.00 0.00 0.00 0.02 0.07 0.20 0.40 0.59 0.72 0.71 0.69 0.77 0.89 0.82 0.71 0.73 0.87 0.95 0.85 0.73 0.64 0.58 0.51 0.47 0.44 0.37 0.31 0.32 0.35 0.36 0.34 0.33 0.34 0.35 0.35 0.35 0.37 0.39 0.39"}, "peaks_in_eV_(and_Mb)": {"r²SCAN, whole hole": "533.2 (0.74), 535.1 (0.92), 537.5 (0.99)", "r²SCAN, half a hole": "535.3 (0.92), 537.3 (1.18), 542.8 (0.47)", "LAK, whole hole": "533.2 (0.73), 535.1 (0.90), 537.4 (0.95), 543.3 (0.36)"}, "edge_eV": {"r²SCAN, whole hole": 531.68, "r²SCAN, half a hole": 531.49, "LAK, whole hole": 531.64}, "mean_energy_eV": {"r²SCAN, whole hole": 538.52, "r²SCAN, half a hole": 538.71, "LAK, whole hole": 538.49}}, "absorption_with_the_defect": {"cross-section_in_Mb_at_every_0.5_eV_from_528_eV": {"r²SCAN, whole hole": "0.00 0.00 0.00 0.00 0.01 0.05 0.14 0.28 0.40 0.48 0.54 0.62 0.76 0.88 0.79 0.60 0.61 0.75 0.96 0.99 0.79 0.70 0.67 0.63 0.58 0.54 0.46 0.39 0.39 0.44 0.45 0.42 0.38 0.40 0.44 0.46 0.44 0.40 0.37 0.36 0.39", "r²SCAN, half a hole": "0.00 0.00 0.00 0.02 0.05 0.11 0.21 0.31 0.42 0.50 0.55 0.63 0.78 0.85 0.73 0.65 0.69 0.90 1.13 1.04 0.95 0.92 0.87 0.78 0.74 0.68 0.55 0.49 0.53 0.55 0.53 0.47 0.46 0.50 0.53 0.53 0.51 0.46 0.43 0.46 0.47", "LAK, whole hole": "0.00 0.00 0.00 0.00 0.02 0.06 0.15 0.29 0.38 0.46 0.52 0.61 0.76 0.87 0.75 0.57 0.60 0.75 0.95 0.94 0.75 0.67 0.64 0.59 0.54 0.51 0.44 0.38 0.37 0.43 0.43 0.40 0.37 0.40 0.44 0.46 0.44 0.40 0.36 0.35 0.39"}, "peaks_in_eV_(and_Mb)": {"r²SCAN, whole hole": "534.6 (0.88), 537.3 (1.02), 542.8 (0.45), 545.4 (0.46)", "r²SCAN, half a hole": "534.4 (0.85), 537.1 (1.13), 542.5 (0.55), 545.2 (0.54)", "LAK, whole hole": "534.5 (0.87), 537.2 (0.99), 542.8 (0.44), 545.5 (0.46)"}, "edge_eV": {"r²SCAN, whole hole": 531.39, "r²SCAN, half a hole": 531.17, "LAK, whole hole": 531.35}, "mean_energy_eV": {"r²SCAN, whole hole": 538.8, "r²SCAN, half a hole": 538.97, "LAK, whole hole": 538.78}}, "change_from_the_perfect_film_eV": {"edge": {"r²SCAN, whole hole": -0.29, "r²SCAN, half a hole": -0.32, "LAK, whole hole": -0.28}, "mean energy": {"r²SCAN, whole hole": 0.28, "r²SCAN, half a hole": 0.27, "LAK, whole hole": 0.29}}, "run_times": ["r²SCAN ground state, with core levels and field gradients, in VASP, 2 runs (152 to 153 atoms): 367 to 482 s each on 16 vCPUs (Intel Xeon).", "r²SCAN single point with a core hole, and its absorption at that density, in VASP, 2 runs (152 to 153 atoms): 1,258 to 1,647 s each on 16 vCPUs (AMD EPYC, Intel Xeon).", "r²SCAN single point with half a core hole, and its absorption at that density, in VASP, 2 runs (152 to 153 atoms): 1,744 to 1,862 s each on 16 vCPUs (AMD EPYC).", "LAK single point with a core hole, and its absorption at that density, in VASP, 2 runs (152 to 153 atoms): 1,101 to 1,830 s each on 16 vCPUs (AMD EPYC, Intel Xeon).", "LAK ground state, with core levels and field gradients, in VASP, 2 runs (152 to 153 atoms): 307 to 457 s each on 16 vCPUs (AMD EPYC, Intel Xeon)."]}